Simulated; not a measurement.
{"formula": "Y2Ni2Ir", "space_group": "C2/c", "property": "electric field gradients and quadrupole couplings", "method": {"name": "r²SCAN", "program": "our DFT code", "known_error": "These runs use's own PAW data, which differ from the ground state's."}, "notes": ["The gradients are for atoms at rest. Vzz is the tensor's principal value of largest size. A coupling is the size of eQVzz/h, for the isotope's tabulated quadrupole moment Q (Stone, IAEA, INDC(NDS)-0833, 2021).", "Spin–orbit coupling is left out, which can move the gradients at and beside Ir. In our tests it moved some heavy elements' by next to nothing, and Bi's in Bi₂Se₃ by over half."], "caution": "Some of these results are doubtful; see the notes after them.", "structure": {"cell": {"a": 8.76, "b": 5.274, "c": 7.96, "beta": 103.69}, "sites": [["Y", "8f", 0.1502, 0.1292, 0.1522], ["Ni", "8f", 0.1286, 0.3751, 0.4995], ["Ir", "4e", 0, 0.6565, 0.25]], "relaxed_in": "r²SCAN", "starting_structure": "a calculated one from the Alexandria database"}, "values": {"sites": {"Y": {"Vzz_1e21_V_per_m2": -3.12, "asymmetry": 0.71}, "Ni": {"Vzz_1e21_V_per_m2": 3.49, "asymmetry": 0.24, "isotope": "61Ni", "quadrupole_coupling_size_MHz": 13.7, "highest_NQR_line_MHz": 6.91}, "Ir": {"Vzz_1e21_V_per_m2": -15.2, "asymmetry": 0.12, "Vzz_axis": "at 14° to its shortest bond (to Ni)", "isotope": "191Ir", "quadrupole_coupling_size_MHz": 300, "highest_NQR_line_MHz": 151}}}, "ground_state": {"method": "r²SCAN", "program": "our DFT code", "energy_above_hull_meV_per_atom": 38, "magnetic_order": "none"}, "notes_on_the_results": {"notes": ["By Löwdin's projections in our DFT code, Ir's d orbitals hold 8.16 electrons, and dxy + dx²−y² − (dxz + dyz)/2 − dz² is +0.11, with z along the axis of Vzz. These counts move charge from anions to cations, so they compare only between sites with like neighbours, and to about 0.03 electron. A positive imbalance makes Vzz more positive, but uneven p orbitals, which aren't counted, often outweigh it.", "The gradient at Ir is less sure than the known error says.", "The gradient at Ni is less sure than the known error says. In our repeats of gradients over 0.3 × 10²¹ V/m² that passed our other checks, our DFT code's and VASP's sizes differed by over a quarter at 17 of 48 sites of Ni, against 4% of the sites of most other elements.", "At Y and Ni, a coarser mesh of k-points may change the gradient by up to a quarter, or by 0.04 × 10²¹ V/m² where it is small."]}, "run_times": {"this_property": ["Our DFT code, r²SCAN single point with electric field gradients (10 atoms, 2,304 k-points): 2.4 min on 16 vCPUs (Intel Xeon).", "Our DFT code, r²SCAN single point with electric field gradients on a coarser k-mesh as a check (10 atoms, 1,152 k-points): 3.4 min on 4 vCPUs (Intel Xeon).", "Our DFT code, r²SCAN single point (10 atoms, 576 k-points): 22 s on 16 vCPUs (AMD EPYC).", "Together these used 57 vCPU-minutes."]}}